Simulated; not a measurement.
{"formula": "Pd4Sn3Ge", "space_group": "Pm", "property": "optical response and colour of a metal", "method": {"name": "r²SCAN", "program": "dft", "known_error": "In our tests on 21 metals, its reflectance near 633 nm missed the measured one by 4 percentage points in the median, but by 19 to 28 in copper, TiN and AuAl₂, and in an earlier test by 38 in VN."}, "notes": ["The spectrum is that of independent particles, without local fields or spin–orbit coupling. The free electrons' damping isn't calculated, but taken as 0.1 eV. The transitions between bands are smeared by 0.1 eV, and their lifetimes, which would smooth peaks and dips, are left out.", "A reflectance is a flat surface's at normal incidence, and the colour is that of its mirror reflection in daylight. They and ε are means over polarisations. The film is free-standing and has that mean ε, and the sunlight is AM1.5G. The sphere is far smaller than the wavelength, and a value for a range is a mean over photon energy.", "The lowest plasmon is taken as the first energy at which ε₁ rises through zero with an ε₂ under 2, or under 5 if that zero is sharp. The strongest peak of energy loss can lie far higher. Over 8 eV ε₁ often grazes zero, so the plasmon can be many eV wide, and another zero could have counted. Its energy hasn't been tested against measurement."], "values": {"unscreened_plasma_energy_of_free_electrons_eV": 5.02, "least_unscreened_plasma_energy_over_polarisations_eV": 4.43, "polarisation_of_plasmon_and_onset": "in the direction in which the crystal conducts best", "lowest_plasmon_eV": 15.23, "interband_onset_eV": null, "reflectance_percent": {"450 nm": 59, "550 nm": 59, "633 nm": 61, "650 nm": 60}, "permittivity_at_633_nm": {"ε1": -4.1, "ε2": 25}, "interband_ε2": {"0.5 eV": 47, "0.75 eV": 34, "1 eV": 33, "1.25 eV": 28, "1.5 eV": 26, "2 eV": 24, "3 eV": 13, "5 eV": 8.0}, "plasmonic_quality_−ε1/ε2_at_633_nm": 0.16, "colour_CIELAB": {"L*": 82, "a*": 0, "b*": 1, "C*": 1}, "sunlight_absorbed_by_an_opaque_piece_percent": 38, "daylight_through_a_10_nm_film_percent": 20, "width_of_hyperbolic_range_eV": 0.0, "absorption_of_a_small_sphere_in_water_um2_per_um3": {"400 to 700 nm": 15, "700 to 1350 nm": 4.9}, "mean_interband_ε2_from_800_to_2500_nm": 32}, "structure": {"cell": {"a": 6.073, "b": 3.812, "c": 6.45, "beta": 90.26}, "sites": [["Pd", "1a", 0, 0, 0], ["Pd", "1a", 0.4711, 0, 0.109], ["Pd", "1b", 0.0044, 0.5, 0.6013], ["Pd", "1b", 0.4915, 0.5, 0.473], ["Sn", "1a", 0.3056, 0, 0.707], ["Sn", "1a", 0.8031, 0, 0.3795], ["Sn", "1b", 0.69, 0.5, 0.8875], ["Ge", "1b", 0.186, 0.5, 0.211]], "relaxed_in": "r²SCAN", "starting_structure": "a calculated one from the Open Quantum Materials Database"}, "ground_state": {"method": "r²SCAN", "program": "dft", "energy_above_hull_meV_per_atom": 13, "magnetic_order": "none"}, "notes_on_the_results": {"notes": ["The free electrons' plasma energy is 5.02 eV (5.4 along b, 5.2 nearly perpendicular to the bc plane and 4.4 at 5° from c). The plasmon is given for light polarised in the direction in which the crystal conducts best. With the transitions between bands, the lowest plasmon lies at 15.23 eV, where that polarisation's ε₁ rises through zero and ε₂, with the free electrons' part, is 1.1.", "For light polarised in the direction in which the crystal conducts best, the ε₂ of the transitions between bands is already over 1 at 0.3 eV, the lowest energy that is looked at, so no onset is given. A clear window, in which it stays under 1 just above the plasmon, is looked for only where the plasmon lies under 5 eV.", "At 633 nm, by axis, ε is −11 + 25i along b, −3.1 + 27i at 15° from c and 1.4 + 24i at 15° from a. Depending on the polarisation, the reflectance runs from 56 to 66%, a contrast of 10 points.", "The absorption of a small sphere of it in water has no strong, clear peak between 0.5 and 5 eV, but rises to 67 μm² per μm³ by 5 eV. The sphere's plasmon needs ε₁ near −3.5 and a small ε₂.", "From 1.13 eV to 2.22 eV, ε₁ is negative for one polarisation and positive for another. But to count as hyperbolic it has to be larger in size than ε₂ in both, and no such range is 0.05 eV wide. Within that stretch it comes nearest at 1.52 eV, where ε is −6.6 + 30i along b and 5.6 + 27i at 21° from c."]}, "run_times": {"this_property": ["r²SCAN single point with independent-particle optics (8 atoms, 400 k-points, 200-point k-mesh for the optics, 130 bands, k·p interpolation between the k-points): 2.1 min on 4 vCPUs (AMD EPYC)."]}}